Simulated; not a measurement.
{"formula": "TlSr2RuO6", "space_group": "C2/m", "property": "refractive index and optical absorption", "method": {"name": "r²SCAN by independent particles, moved to HSE06's gap, without excitons, local fields, phonons or spin–orbit coupling", "program": "dft", "known_error": "We have no test on magnets, and in our tests on 54 other crystals with direct gaps over 1.2 eV, it missed the refractive index measured below the gap by 3% on average."}, "notes": ["Spin–orbit coupling, which is left out, may change the gap and this spectrum.", "The onsets share the error of HSE06's gap. In our one test on a magnet of a 4d or 5d metal HSE06's gap was about 2 eV wider than the measured one, and in 44 magnetic insulators of 3d metals it missed by 0.7 eV on average.", "The remaining notes are on the crystal's structure and ground state.", "The magnetic orders were compared without spin–orbit coupling, which is strong on Ru, and can change which is lowest.", "r²SCAN can choose the wrong magnetic order, or give one to a crystal that really has none."], "caution": "Some of these results are doubtful; see the notes after them.", "structure": {"cell": {"a": 9.894, "b": 5.728, "c": 5.855, "beta": 124.71}, "sites": [["Tl", "2a", 0, 0, 0], ["Sr", "4i", 0.2465, 0, 0.7347], ["Ru", "2d", 0, 0.5, 0.5], ["O", "4i", 0.2701, 0, 0.1796], ["O", "8j", 0.0526, 0.2622, 0.3228]], "relaxed_in": "r²SCAN", "starting_structure": "a calculated one, made by putting other elements into a structure from the Materials Project or the Crystallography Open Database and relaxing it with the learned potential PET-OMat"}, "values": {"refractive_index_at_long_wavelengths": 2.45, "electronic_permittivity": 5.99, "refractive_index_at_589_nm": 2.72, "refractive_index_at_589_nm_by_polarisation": {"at 7° from a": 2.67, "at 29° from b": 2.72, "at 49° from c": 2.75}, "birefringence_at_long_wavelengths": 0.039, "birefringence_at_589_nm": 0.08, "abbe_number": null, "onset_of_direct_absorption_at_1_per_μm_eV": 2.34, "onset_above_band_gap_eV": 0.56, "onset_of_direct_absorption_at_10_per_μm_eV": 2.72, "direct_absorption_at_589_nm_per_μm": 0.18, "efficiency_of_an_ideal_solar_cell_0.5_μm_thick_by_direct_absorption_percent": 13.2}, "ground_state": {"method": "r²SCAN", "program": "dft", "energy_above_hull_meV_per_atom": 16, "magnetic_order": "antiferromagnetic"}, "notes_on_the_results": {"notes": ["Every transition is moved up by 1.01 eV, which makes the least direct gap 1.91 eV, as in HSE06. The band gap in HSE06 is 1.78 eV, and without phonons nothing is absorbed between the two.", "The transition across r²SCAN's least direct gap is forbidden or nearly so: its Kane energy 2|p|²/m is under 0.01 eV. The first transition at that point whose mean Kane energy is 1 eV or more lies 3.03 eV higher.", "Direct absorption that is under 1 per μm, but can still matter in a thick piece, begins at the least direct gap of 1.91 eV.", "Some polarisation reaches 1 per μm at 2.24 eV, and at 2.43 eV all of them do, a spread of 0.19 eV. The first polarisation lies at 10° from b and the last at 35° from a, 77° apart.", "Up to 9 eV, the mean ε₂, smoothed by 0.1 eV, has peaks of 2.7 at 2.9 eV, 7.2 at 4.1 eV, 6.1 at 5.2 eV and 4.6 at 6.4 eV.", "Light of 589 nm lies above the direct gap, so the index there is the real part of a complex one, which we haven't tested and which can change fast with the wavelength. The mean index rises by 0.3291 from 656 to 486 nm, for an Abbe number of 5.2, which doesn't count, since the crystal absorbs at or near those wavelengths.", "Sunlight (AM1.5G) offers 20.1 mA/cm² above the band gap of 1.78 eV, of which a film 500 nm thick on a mirror, with no reflection at its front, absorbs 9.8 by direct transitions. With only the radiative loss of a perfect absorber with that gap, a film's efficiency would be 13.2%. That is as uncertain as the absorption near the edge.", "The shift exceeds the gap that it corrects, so the strength of the absorption near the edge is uncertain. Where that absorption is strong, the index is uncertain too, even at long wavelengths. In a magnet one shift for all transitions is crude, and those within an ion's own shell, which colour many such crystals, are missing. Its magnetic order, with its orbitals, has less symmetry than the given structure, and so adds to any difference between polarisations. Domains, or warmth, would average that part out. With Tl, spin–orbit coupling could lower the edge by anything from almost nothing to about 1.2 eV, and no value from this spectrum is corrected for that. If p, d or f levels of Tl form a band edge, spin–orbit coupling mixes them, which can brighten a weak or forbidden transition, though not one that parity forbids, and can shrink the spread between polarisations.", "The remaining notes are on the crystal's structure and ground state.", "In its magnetic order, a distortion shifts atoms by up to 0.01 Å, which is averaged out in the structure that is given.", "Without a U, the gap in r²SCAN of a compound with moments on an open d shell can be several times too narrow."]}, "run_times": {"this_property": ["HSE06 single point with band energies (20 atoms, 24 k-points, bands at 6 k-points, spin-polarised): 67 s on 16 vCPUs (Intel Xeon).", "r²SCAN single point with independent-particle optics (20 atoms, 150 k-points, 175 bands, k·p interpolation between the k-points, spin-polarised): 3.8 min on 16 vCPUs (Intel Xeon).", "r²SCAN single point with independent-particle optics (20 atoms, 150 k-points, 1 k-point for the optics, 56 empty bands, spin-polarised): 1.7 min on 16 vCPUs (Intel Xeon).", "Together these used 1.8 vCPU-hours."]}}